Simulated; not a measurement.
{"formula": "Ca5Cu2Ir2O12", "space_group": "P1", "property": "band gap and magnetic moments under pressure", "method": {"name": "r²SCAN, from cells of slightly less and more volume with the shape and atoms relaxed, at 0 K", "program": "The DFT code (and the DFT code for the ground state's spin–orbit coupling)", "known_error": "In our tests of r²SCAN on nine mostly stiff crystals without moments, the gap's dE/d ln V was on average 1.0 eV from the measured one and its dE/dP 7 meV per GPa, though a soft crystal's error per GPa can be many times that, and those tests say nothing of a magnet's slopes."}, "notes": ["The slopes leave out spin–orbit coupling, which can change them.", "The remaining notes are on the crystal's structure and ground state.", "r²SCAN binds monovalent Cu in oxides too weakly against divalent Cu and the metal, by about 0.1 eV for each Cu atom in our test against measurement. So it makes Cu₂O unstable against CuO and Cu, though the real one is stable.", "The magnetic orders were compared without spin–orbit coupling, which is strong on Ir, and can change which is lowest.", "r²SCAN can choose the wrong magnetic order, or give one to a crystal that really has none."], "caution": "The crystal's structure or ground state is in some doubt; see the notes after the results.", "structure": {"cell": {"a": 6.436, "b": 6.484, "c": 6.445, "alpha": 91.48, "beta": 92.32, "gamma": 90.63}, "sites": [["Ca", "1a", 0, 0, 0], ["Ca", "1a", 0.1329, 0.852, 0.4837], ["Ca", "1a", 0.4984, 0.117, 0.8649], ["Ca", "1a", 0.6455, 0.6166, 0.6951], ["Ca", "1a", 0.7968, 0.4846, 0.2004], ["Cu", "1a", 0.2163, 0.4745, 0.7552], ["Cu", "1a", 0.5594, 0.0037, 0.4099], ["Ir", "1a", 0.3883, 0.7275, 0.0896], ["Ir", "1a", 0.888, 0.2331, 0.5968], ["O", "1a", 0.1048, 0.6833, 0.1558], ["O", "1a", 0.1752, 0.178, 0.7144], ["O", "1a", 0.2963, 0.7671, 0.7917], ["O", "1a", 0.3531, 0.0189, 0.1841], ["O", "1a", 0.4348, 0.4486, 0.9693], ["O", "1a", 0.4965, 0.7126, 0.3812], ["O", "1a", 0.6001, 0.2873, 0.5042], ["O", "1a", 0.6725, 0.7974, 0.0196], ["O", "1a", 0.7818, 0.9488, 0.6357], ["O", "1a", 0.8199, 0.2993, 0.8843], ["O", "1a", 0.9455, 0.1555, 0.3204], ["O", "1a", 0.9781, 0.5264, 0.5623]], "relaxed_in": "r²SCAN", "starting_structure": "a calculated one from the Materials Project"}, "values": {"gap_slope_with_pressure_meV_per_GPa": -13.4, "gap_slope_with_log_volume_eV": 1.33, "least_direct_gap_slope_with_log_volume_eV": 1.04, "log_moment_slope_with_log_volume": 0.19, "hydrostatic_bulk_modulus_GPa": 99.0}, "ground_state": {"method": "r²SCAN", "program": "The DFT code, and the DFT code for spin–orbit coupling, in r²SCAN's locally collinear form", "energy_above_hull_meV_per_atom": 91, "band_gap_eV": 0.38, "band_gap_with_spin_orbit_eV": 0.42, "magnetic_order": "ferrimagnetic"}, "notes_on_the_results": {"notes": ["With 1% less and more volume (steps of 0.01 in ln V), and the shape and atoms relaxed, in the same magnetic order, the pressure changes by +1.01 and −0.96 GPa, which is a bulk modulus of 99.0 GPa. Each 1% of volume changes a by 0.40%, b by 0.33% and c by 0.27%, and the angles too.", "The r²SCAN gap changes by −14 meV when squeezed and by +13 meV when stretched, so dE/d ln V is 1.33 eV and dE/dP is −13.4 meV per GPa.", "The least direct gap changes by −11 meV when squeezed and by +10 meV when stretched, so its dE/d ln V is 1.04 eV and its dE/dP is −10.5 meV per GPa.", "The integral of the spin density's size, which is 0.27 μB per atom, changes by −0.20% when squeezed and by +0.18% when stretched, so d ln m/d ln V is 0.19.", "The remaining notes are on the crystal's structure and ground state.", "Its opposed Cu and Ir moments are equal, as in an antiferromagnet, and it counts as ferrimagnetic only because no symmetry relates their sites.", "Without a U, the gap in r²SCAN of a compound with moments on an open d shell can be several times too narrow.", "The two runs' gaps are 0.44 eV with the coupling and 0.40 eV without it, and the gap that is given adds that change to the ground state's own. With the coupling, single spins ended up to 66° from their starting order and axis, so its changes include that.", "With spin–orbit coupling, Ir's spin density can point many ways within each atom, and r²SCAN has no unique form for that. The run with it takes the locally collinear form, which follows the spin's direction at each point. The gap and Ir's spin can depend strongly on that choice, and on the code. The projected form, which is the DFT code's default and takes only the spin along one axis, tends to give narrower gaps, and the multicollinear form wider ones. None is known to be the most accurate."]}, "run_times": {"this_property": ["r²SCAN relaxation in a fixed cell, 9 runs (21 atoms, 144 k-points, spin-polarised): from 89 s (1 step) to 4.5 min (6 steps) on 16 vCPUs (Intel Xeon), summing to 29 min.", "r²SCAN single point with band energies, 3 runs (21 atoms, 144 k-points, bands at 95 k-points, spin-polarised): 2.3 to 2.6 min each on 16 vCPUs (Intel Xeon), summing to 7.2 min.", "Together these used 9.7 vCPU-hours."]}}